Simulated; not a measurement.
{"material": "amorphous AlN", "defect": "Mg in place of Al", "method": "These results are calculated by density functional theory, in the hybrid HSE06 unless a key names another functional. The film is modelled by 6 periodic cells, with no surface, which were chosen from 12 for a low energy and a wide gap. First the learned potential PET-MAD-S 1.6 quenched them from the melt at about 100 K/ps, with springs to keep hot anions from pairing. r²SCAN then aged each by keeping whichever of over 100 local disturbances lowered it, and r²SCAN+rVV10 relaxed it to zero stress. Plain r²SCAN then relaxed its atoms once more. Each site is a random Al atom of a cell. The film only relaxes about the defect, and isn't melted or annealed with it, so an impurity that was there during growth may be bonded otherwise. Our plane-wave PAW DFT code relaxed each charge at fixed volume and spin, first in r²SCAN (500 eV) from distorted starts and from the neighbouring charges' structures, and then in HSE06 (450 eV) from the best of those, at the k-point (¼, ¼, ¼), with Γ too for the band edges. Spin–orbit coupling and zero-point motion are left out. Charged cells have Kumagai and Oba's correction, and vertical levels that of Gake et al., both in our own code, with the film's dielectric constants from perturbation theory in r²SCAN, at Γ in one to three of its cells.", "known_error": "In our tests, mostly on vacancies, H and main-group guests in oxides and nitrides, a site's thermodynamic level in HSE06 moved by 0.05 eV in VASP at the same structures (root mean square), by 0.2 in a cell four times as large, and by 0.2 with 60% more starts, which moved a mean of six sites by 0.1. Most hardly moved, and a few by 1 eV or more. Those starts moved HSE06's vertical levels by 0.4 eV, and formation energies in both HSE06 and r²SCAN by 0.2, apart from two sites in Si₃N₄. Where we compared them, HSE06's gaps of such cells lay from about 1.5 eV under measured ones (SiO₂ and AlN) to about 1 over (Nb₂O₅), so whether a level near an edge is in a real film's gap isn't settled.", "check_against_measurements": "We found no measured level of an identified defect in an amorphous nitride. In HSE06, eleven vertical levels in amorphous oxides were 0.9 eV from measured absorption, photoemission and detrapping energies (root mean square), which misses our bar of 0.6, though an absorption also has the attraction that these leave out. The error in a change was 1.2 eV, against 2.1 for predicting none. HSE06's thermodynamic levels in two silicate glasses failed against redox potentials in melts: under 80% of pairs were in order, and changes were worse than predicting none. A melt compensates each charge and these cells don't, and the errors follow the defect's charge, by about 1 eV for each unit.", "definitions": "A level is the Fermi level at which two relaxed charges are equal in energy, whatever barrier lies between them. A vertical level keeps the atoms of its first charge, and has no attraction between electron and hole. Each method's edges are its own highest filled and lowest empty levels of the same cell with nothing added. They can be tail states, and they and the film's own traps can lie on the miscoordinated atoms that a fast quench leaves. U is the level at which a charge gains an electron less that at which it loses one. It is given only at sites where every carrier is on or beside the defect, and the spin on the Mg changes in both steps with no bond between anions made or broken, so its mean needn't be the difference of the mean levels. A carrier counts as spread if under about half of it lies in a sphere of 15 atoms' volume. So small a cell can't hold a shallow, hydrogen-like state. A state with no unpaired electron is spin-restricted. Each method has its own state of each charge, which is the lowest that it found, except that one with a spread carrier has to be 0.7 eV lower to count, and one with a carrier trapped elsewhere 0.5 eV. Charges that weren't tried can be lower, as the film itself can trap further carriers. A bond is any contact within 0.45 Å of the covalent radii's sum that no third atom bridges at over 80°. Formation energies have the Fermi level at the method's own valence edge, and exchange atoms with hcp Mg and fcc Al. They leave out what the glass itself gained, where undoing the defect shows a gain. If the Mg held all the change, its formal valence would be the charge plus 3. An atom's spin or share is that in its Voronoi cell.", "charges_tried": ["0", "−1"], "site": "1 of 6", "place_angstrom": [6.74, 2.03, 1.72], "bonds_of_the_Al_that_was_there_in_r2scan": "N at 1.84, N at 1.91, N at 1.92, N at 1.97 Å", "the_host_cells_atoms_by_number_of_bonds_in_r2scan": {"Al": {"3": 3, "4": 49, "5": 2}, "N": {"3": 2, "4": 51, "5": 1}}, "structure_before_relaxing_made_from_the_r2scan_host": {"lattice_angstrom": [[10.972, -0.127, -0.09], [-0.129, 10.337, -0.141], [-0.092, -0.14, 10.443]], "positions_angstrom": {"Al1": [5.47, 5.63, 4.34], "Al2": [7.01, 1.34, 4.86], "Al3": [10.19, 6.32, 4.29], "Al4": [3.84, 8.6, 9.27], "Al5": [10.75, 4.83, 9.37], "Al6": [0.8, 8.57, 9.4], "Al7": [9.38, 4.44, 1.67], "Al8": [1.65, 6.93, 5.14], "Al9": [2.84, 5.23, 2.66], "Al10": [7.05, 6.81, 0.55], "Al11": [7.99, 4.62, 7.83], "Al12": [0.64, 9.15, 3.95], "Al13": [5.4, 4.92, 1.94], "Al14": [9.89, 7.21, 7.39], "Al15": [7.62, 1.52, 7.86], "Al16": [5.3, 0.27, 7.46], "Al17": [8.82, 9.22, 3.79], "Al18": [3.38, 9.88, 4.87], "Al19": [5.1, 5.78, 8.97], "Al20": [0.51, 3.76, 3.93], "Al21": [2.85, 6.71, 0.05], "Al22": [0.71, 2.56, 0.64], "Al23": [5.67, 0.58, 10.02], "Al24": [2.01, 1.23, 3.03], "Al25": [10.78, 9.93, 0.9], "Al26": [3.81, 2.55, 0.87], "Al27": [4.61, 7.52, 6.63], "Al28": [10.83, 4.55, 6.49], "Al29": [7.0, 8.49, 8.48], "Al30": [8.34, 4.03, 4.35], "Al31": [1.98, 2.13, 6.27], "Al32": [9.34, 7.15, -0.18], "Al33": [4.79, 7.89, 2.25], "Al34": [5.08, 0.34, 2.57], "Al35": [6.36, 3.67, 9.68], "Al36": [7.57, 9.3, 1.2], "Al37": [2.52, 3.76, 8.76], "Al38": [2.58, 9.75, 1.14], "Al39": [0.64, 7.19, 1.79], "Al40": [4.37, 2.76, 3.86], "Al41": [7.81, 6.54, 2.83], "Al42": [3.14, 4.66, 5.68], "Al43": [10.6, 0.41, 8.47], "Al44": [9.1, 2.41, 10.29], "Al45": [0.74, 9.64, 6.51], "Al46": [8.67, 9.6, 6.28], "Al47": [2.26, 6.15, 7.94], "Al48": [7.73, 6.75, 5.73], "Al49": [2.4, 0.83, 9.16], "Al50": [5.85, 8.85, 4.79], "Al51": [9.99, 1.54, 5.62], "Al52": [9.47, 1.6, 2.7], "Al53": [5.18, 3.38, 6.76], "N54": [8.71, 6.1, 1.23], "N55": [3.77, 8.3, 0.71], "N56": [3.51, 0.99, 1.84], "N57": [4.13, 0.13, 9.01], "N58": [1.88, 8.89, 5.3], "N59": [8.19, 7.98, 7.05], "N60": [5.94, 7.04, 5.39], "N61": [6.19, 1.79, 6.59], "N62": [10.28, 0.98, 10.23], "N63": [6.8, 0.02, 8.61], "N64": [6.06, 4.54, 7.99], "N65": [1.33, 0.89, 7.56], "N66": [0.32, 3.02, 5.7], "N67": [9.24, 0.91, 7.22], "N68": [8.5, 4.9, 6.07], "N69": [7.76, 8.08, 10.09], "N70": [6.0, 5.39, 0.2], "N71": [1.4, 10.07, 10.19], "N72": [8.68, 7.36, 4.2], "N73": [1.93, 4.93, 4.28], "N74": [0.96, 4.72, 8.14], "N75": [0.52, 7.38, 3.55], "N76": [1.17, 9.91, 2.4], "N77": [2.24, 7.64, 8.94], "N78": [10.5, 3.85, 0.26], "N79": [7.4, 9.87, 4.85], "N80": [2.93, 1.44, 4.68], "N81": [0.0, 6.48, 6.11], "N82": [4.41, 6.22, 2.89], "N83": [2.27, 2.5, 10.09], "N84": [6.92, 4.95, 3.31], "N85": [10.84, 8.04, 0.34], "N86": [8.68, 2.14, 4.41], "N87": [3.38, 5.31, 9.24], "N88": [8.44, 2.71, 1.56], "N89": [4.63, 9.35, 6.15], "N90": [3.94, 3.73, 2.26], "N91": [9.92, 4.64, 3.47], "N92": [5.26, 7.59, 8.43], "N93": [9.4, 5.9, 8.72], "N94": [4.79, 4.11, 5.09], "N95": [5.9, 1.79, 3.42], "N96": [3.23, 3.27, 7.09], "N97": [8.01, 3.02, 8.94], "N98": [3.1, 6.41, 6.32], "N99": [10.26, 9.9, 5.0], "N100": [9.12, 10.03, 2.12], "N101": [0.51, 2.34, 2.6], "N102": [4.54, 9.26, 3.49], "N103": [6.39, 0.22, 1.23], "N104": [1.79, 5.93, 1.28], "N105": [6.67, 7.82, 2.07], "N106": [5.6, 2.51, 0.18], "N107": [10.71, 8.84, 7.85], "Mg108": [6.74, 2.03, 1.72]}}, "gap_in_hse06_ev": 3.72, "gap_in_r2scan_ev": 2.96, "levels": [{"charges": "0/−1", "above_valence_edge_in_hse06_ev": 0.93, "below_conduction_edge_in_hse06_ev": 2.8, "above_valence_edge_in_r2scan_ev": 0.44, "notes_on_hse06": ["Here a carrier lies mainly on the film's atoms beyond the defect's first neighbours at charge 0, in a trap that the film has anyway or that the defect made."]}], "states_in_hse06": [{"charge": "0", "unpaired_electrons": 1, "carriers": "some trapped elsewhere in the film", "lowest_of_the_charges_tried_at_fermi_levels": "below 0.93 eV", "formation_energy_in_r2scan_ev": 2.33, "bonds_of_the_added_Mg": "N at 1.96, N at 2.06, N at 2.12, N at 2.16 Å", "atoms_with_most_spin": [{"atom": "N71", "spin": 0.7, "from_the_added_atom_angstrom": 5.8, "bonds": "Al at 1.82, Al at 1.84, Al at 1.87 Å"}, {"atom": "N62", "spin": 0.1, "from_the_added_atom_angstrom": 4.4, "bonds": "Al at 1.90, Al at 1.96, Al at 2.02, Al at 2.02 Å"}], "other_minima": [{"uncorrected_energy_over_this_in_hse06_ev": 0.78, "unpaired_electrons": 1, "carriers": "on or beside the defect"}], "unpaired_electrons_tried_in_either_method": [1], "starts": {"HSE06": 3, "r²SCAN": 9}, "largest_force_ev_per_angstrom": 0.012, "relaxed_positions_of_atoms_that_moved_over_0.15_angstrom": {"Al25": [10.59, 9.88, 1.04], "Al49": [2.47, 0.91, 9.04], "N62": [10.44, 0.89, 10.27], "N71": [1.58, 10.02, 10.04], "N95": [5.81, 1.71, 3.57], "N106": [5.51, 2.51, 0.03]}}, {"charge": "−1", "unpaired_electrons": 0, "lowest_of_the_charges_tried_at_fermi_levels": "above 0.93 eV", "formation_energy_in_r2scan_ev": 2.77, "correction_included_in_hse06_ev": 0.19, "bonds_of_the_added_Mg": "N at 1.96, N at 2.06, N at 2.12, N at 2.17 Å", "unpaired_electrons_tried_in_either_method": [0], "starts": {"HSE06": 1, "r²SCAN": 7}, "largest_force_ev_per_angstrom": 0.01, "relaxed_positions_of_atoms_that_moved_over_0.15_angstrom": {"N95": [5.81, 1.7, 3.57], "N106": [5.5, 2.51, 0.02]}}]}